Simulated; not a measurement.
{"formula": "Yb3AgO6", "space_group": "P-1", "property": "magnetic ground state among collinear orders", "method": {"name": "r²SCAN", "program": "dft", "known_error": "On compounds of Ce, Yb and the actinides in our tests, it told rightly whether a magnet has a net moment or is an antiferromagnet in 29 of 41, and gave moments to 30 of 43 that have no magnetic order. Its competing phases and elements may have used any of our builds. Put on one zero, their energies agreed within 0.13 meV per atom in nine of ten, but about one magnetic run in fifty ended in another state."}, "notes": ["The moments are spins alone, and a site's is that within a sphere whose radius is about 0.4 of its atom's shortest bond.", "A label such as Yb1 counts that element's sites, in the structure's order.", "The values with spin–orbit coupling rest on a further run, with no atom moved and the spins started along c. All the others leave it out.", "r²SCAN binds trivalent Yb too weakly, by about 0.6 eV for each Yb atom beyond its usual error, and divalent YbCl₂ by 0.4, in our tests against measurement. It also puts Yb's filled 4f levels too high, which narrows the gap of a compound of divalent Yb or closes it.", "The ground state's two gaps alone don't show whether spin–orbit coupling has inverted the bands.", "Beside the open 4f shell of trivalent Ce, Eu or Yb, the gap in r²SCAN usually opens at the 4f levels, and was 4 to 8 times too narrow in our tests on five oxides.", "With spin–orbit coupling a gap in r²SCAN is usually too narrow, unless the bands are inverted, so it needn't be nearer the real one than the gap without."], "caution": "Some of these results are doubtful; see the notes after them.", "structure": {"cell": {"a": 3.494, "b": 5.466, "c": 6.932, "alpha": 89.9, "beta": 77.01, "gamma": 88.86}, "sites": [["Ag", "1a", 0, 0, 0], ["Yb", "1b", 0, 0, 0.5], ["Yb", "2i", 0.3836, 0.5316, 0.765], ["O", "2i", 0.13, 0.2012, 0.2158], ["O", "2i", 0.1721, 0.6819, 0.1047], ["O", "2i", 0.4774, 0.256, 0.5307]], "relaxed_in": "r²SCAN", "starting_structure": "a guess, made by putting other elements into another crystal's structure, and relaxing or resizing it with learned potentials"}, "values": {"magnetic_order": "antiferromagnetic", "kind_of_order_is_decided_in_this_method": false, "net_moment_μB_per_formula_unit": 0.0, "site_moments_μB": {"Yb1": [0.91, -0.91], "Yb2": [0.93, -0.93]}, "with_spin_orbit": {"sizes_of_spin_moments_μB": {"Yb": 0.85}}, "without_it_on_the_same_k_points": {"sizes_of_spin_moments_μB": {"Yb": 0.92}}, "list_of_orders": [{"order": "the ground state's order (spins opposed in none of the Yb1–Yb1 pairs at 3.49 Å, all of the Yb2–Yb2 pairs at 3.55 Å, none of the Yb1–Yb2 pairs at 3.56 Å and all of the Yb2–Yb2 pairs at 3.60 Å)", "energy_meV_per_magnetic_atom": -1.0}, {"order": "spins opposed in none of the Yb1–Yb1 pairs at 3.49 Å, all of the Yb2–Yb2 pairs at 3.55 Å, all of the Yb1–Yb2 pairs at 3.56 Å and none of the Yb2–Yb2 pairs at 3.60 Å", "energy_meV_per_magnetic_atom": -0.6}, {"order": "spins opposed in none of the Yb1–Yb1 pairs at 3.49 Å, all of the Yb2–Yb2 pairs at 3.55 Å, none of the Yb1–Yb2 pairs at 3.56 Å and none of the Yb2–Yb2 pairs at 3.60 Å", "energy_meV_per_magnetic_atom": -0.4}, {"order": "spins opposed in all of the Yb1–Yb1 pairs at 3.49 Å, all of the Yb2–Yb2 pairs at 3.55 Å, none of the Yb1–Yb2 pairs at 3.56 Å and none of the Yb2–Yb2 pairs at 3.60 Å", "energy_meV_per_magnetic_atom": 0.0}, {"order": "parallel spins", "energy_meV_per_magnetic_atom": 0}]}, "ground_state": {"method": "r²SCAN", "program": "dft", "energy_above_hull_meV_per_atom": 0}, "notes_on_the_results": {"notes": ["By their coarse meshes of k-points, the list's energies can be several meV off.", "The magnetic order is undecided, since the lowest states are too close to rank with confidence. One of them has a net moment of 1.0 μB per formula unit, and the values are for another. Spins are parallel out to 3.49 Å, and opposed in all of the Yb2–Yb2 pairs at 3.55 Å and in none of the Yb1–Yb2 pairs at 3.56 Å. The spins form alternating (012) layers, 2.9 Å apart.", "This is the lowest state found from 18 collinear starts. The list's distances and energies, per Yb, are from rougher runs with fewer k-points, on the structure relaxed from parallel spins. With the full k-points, and relaxed only where that promised a gain, this state lies 1.0 meV per Yb below parallel spins. Relaxing this order promised next to no gain, so its structure is the one to which the parallel start relaxed. The gap depends on the order: in r²SCAN and on the same k-points, another state, with a net moment of 1.0 μB per formula unit, has a gap that is 0.06 eV narrower. In the rougher runs, an opposed order at +0.3 meV per Yb has a gap in r²SCAN that is 0.19 eV wider than parallel spins'. The list leaves out further states, from −0.2 up."]}}